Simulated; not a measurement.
{"formula": "MgNi11", "space_group": "C2/m", "property": "orbital make-up of the electronic states", "method": {"name": "r²SCAN, with Löwdin's projections of the states", "program": "our DFT code", "known_error": "In our tests on 61 crystals, our DFT code and VASP agreed within 0.05 eV on a centre and 1 point on a share nine times in ten, but another choice of orbitals often changes a share by 10 to 60% of itself, and typically moves a centre by 0.1 eV, or by 0.3 for an early metal's d and 0.7 for a metal's p."}, "notes": ["Our DFT code projects the states on free atoms' orbitals, made orthogonal by Löwdin's method, and our own script averages over energy, so counts and shares are approximate.", "A shell's centre is the mean energy of the middle 80% of its filled states, over all its element's atoms, and its marks are the means around their 10% and 90% points. Its count includes its share of the bonds, so a formally empty shell has one too.", "Energies are from the Fermi level, and states are counted down to −12 eV. A shell may have gaps between its marks, so its centre is a mean and needn't be a level. Weight in a distant band can pull a mark far out, and the centre too.", "Densities of states are of both spins, and are converged to about 5%, except beside narrow peaks and in dips. Those at the Fermi level are averaged over about 0.1 eV, so beside a steep edge they take in its tail.", "The rest of the states lies in shells that aren't named, such as most elements' outer s, or in no orbital, as between the atoms. Most metals' empty p shells aren't projected on, so their neighbours' counts and shares take in part of that weight.", "The remaining notes are on the crystal's structure and ground state.", "r²SCAN can give a metal moments that are too large, or that the real one lacks, and can choose the wrong order."], "values": {"filled_shells": {"Ni 3d": {"electrons_per_atom": 8.8, "centre_eV": -2.23, "lower_mark_eV": -4.1, "upper_mark_eV": -0.7}}, "states_at_the_fermi_level_per_eV_per_atom": 0.96, "mean_states_per_eV_per_atom_in_ranges_from_the_fermi_level": {"−1.5 to 0 eV": 1.81, "−0.3 to 0 eV": 1.02, "0 to 0.3 eV": 1.1, "0 to 1.5 eV": 0.61}, "shares_at_the_fermi_level_percent": {"Ni 3d": 90, "the rest": 10}, "states_at_the_fermi_level_per_eV_per_atom_of_its_element": {"Ni 3d": 0.94}}, "structure": {"cell": {"a": 8.613, "b": 4.97, "c": 7.457, "beta": 125.21}, "sites": [["Mg", "2a", 0, 0, 0], ["Ni", "2b", 0, 0.5, 0], ["Ni", "4e", 0.25, 0.25, 0], ["Ni", "4i", 0.1687, 0, 0.6711], ["Ni", "4i", 0.3367, 0, 0.3333], ["Ni", "8j", 0.0853, 0.2534, 0.3403]], "relaxed_in": "r²SCAN", "starting_structure": "a calculated one from the Open Quantum Materials Database"}, "ground_state": {"method": "r²SCAN", "program": "our DFT code", "energy_above_hull_meV_per_atom": 43, "magnetic_order": "ferromagnetic"}, "notes_on_the_results": {"notes": ["Within 1.5 eV of the Fermi level the density of states, per eV and atom and averaged over about 0.1 eV, is highest (3.04) at −1.05 eV. Within 1.5 eV of the Fermi level it is lowest (0.28) at +1.40 eV."]}, "run_times": {"this_property": ["Our DFT code, r²SCAN single point with density of states (12 atoms, 9×9×9 k-mesh, 16×16×16 k-mesh for the density of states, spin-polarised): 7.3 min on 16 vCPUs (Intel Xeon)."]}}